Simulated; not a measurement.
{"formula": "Ba2UO4", "space_group": "Pbam", "property": "orbital make-up of the electronic states", "method": {"name": "r²SCAN+U (U = 1 eV on uranium), with Löwdin's projections of the states", "program": "dft", "known_error": "We haven't tested it with a U on an f shell, and without a U another choice of orbitals often changes a share by 10 to 60% of itself, and typically moves a centre by 0.1 eV, or by 0.3 for an early metal's d and 0.7 for a metal's p."}, "notes": ["The DFT code projects the states on free atoms' orbitals, made orthogonal by Löwdin's method, and our own script averages over energy, so counts and shares are approximate.", "A shell's centre is the mean energy of the middle 80% of its filled states, over all its element's atoms, and its marks are the means around their 10% and 90% points. Its count includes its share of the bonds, so a formally empty shell has one too.", "What a shell has below the lowest energy that is counted, as in the 2s bands of N, O and F, is left out, so its count can be short.", "Energies are from the valence-band top, and states are counted down to −12 eV, or −17 for Ba 5p. A shell may have gaps between its marks, so its centre is a mean and needn't be a level. Weight in a distant band can pull a mark far out, and the centre too.", "The U lowers the filled states of the shell that it acts on and raises the empty ones, so these figures depend on its size.", "In reality the 5f states of U are much changed by spin–orbit coupling and by correlation, which are left out, so their figures are only a rough guide.", "The shares of the highest filled and the lowest empty state are means over any states that are degenerate with them. Those within 0.3 eV can differ, since a flatter band nearby can outweigh that state.", "The rest of the states lies in shells that aren't named, such as most elements' outer s, or in no orbital, as between the atoms. Most metals' empty p shells aren't projected on, so their neighbours' counts and shares take in part of that weight.", "The empty d shell of Ba is projected on for the shares, and not for the counts.", "The d shells of Ba and U are wide enough to take in part of the neighbours' states, so their weight in the filled states can be too high.", "These states are calculated without spin–orbit coupling, which would split Ba 5p.", "The remaining notes are on the crystal's structure and ground state.", "The ground state's moments on uranium are the spins alone, without the orbital moments that spin–orbit coupling brings. The real moments on uranium, and their order, may be quite different, or they may vanish.", "In our tests on UO₂, CeO₂ and CeF₃, the gap in r²SCAN+U was about 1 to 3 eV too narrow (against the measured gaps in Chen and Kaltsoyannis, J. Phys. Chem. C 126, 11426, 2022; Lukens et al., Chemical Science, 2023; and Itoh et al., Journal of Luminescence, 2009).", "With spin–orbit coupling a gap in r²SCAN+U is usually too narrow, so it needn't be nearer the real one than the gap without.", "r²SCAN+U can choose the wrong magnetic order, or give one to a crystal that really has none."], "caution": "The crystal's structure or ground state is in some doubt; see the notes after the results.", "structure": {"cell": {"a": 6.465, "b": 10.878, "c": 3.713}, "sites": [["Ba", "4g", 0.0598, 0.3228, 0], ["U", "2b", 0, 0, 0.5], ["O", "4g", 0.2122, 0.0465, 0], ["O", "4h", 0.1358, 0.817, 0.5]], "relaxed_in": "r²SCAN+U (U = 1 eV on uranium)", "starting_structure": "a calculated one, made by putting other elements into a structure from the Materials Project or the Crystallography Open Database and relaxing it with the learned potential PET-OMat"}, "values": {"filled_shells": {"Ba 5p": {"electrons_per_atom": 5.8, "centre_eV": -13.3, "lower_mark_eV": -13.8, "upper_mark_eV": -12.2}, "U 6d": {"electrons_per_atom": 1.5, "centre_eV": -4.62, "lower_mark_eV": -5.1, "upper_mark_eV": -3.7}, "U 5f": {"electrons_per_atom": 2.8, "centre_eV": -1.28, "lower_mark_eV": -3.9, "upper_mark_eV": -0.1}, "O 2p": {"electrons_per_atom": 5.0, "centre_eV": -3.95, "lower_mark_eV": -5.0, "upper_mark_eV": -3.1}}, "shares_within_0.3_eV_of_the_valence_band_top_percent": {"U 5f": 88, "O 2p": 8, "Ba 5d": 2, "U 6d": 1, "the rest": 1}, "shares_within_0.3_eV_of_the_conduction_band_bottom_percent": {"Ba 5d": 49, "U 6d": 12, "O 2p": 6, "U 5f": 4, "the rest": 29}, "shares_of_the_highest_filled_state_percent": {"U 5f": 90, "O 2p": 9, "the rest": 1}, "shares_of_the_lowest_empty_state_percent": {"Ba 5d": 48, "U 6d": 13, "O 2p": 5, "the rest": 34}}, "ground_state": {"method": "r²SCAN+U", "program": "dft", "energy_above_hull_meV_per_atom": 0, "magnetic_order": "antiferromagnetic", "kind_of_order_is_decided_in_this_method": false}, "notes_on_the_results": {"notes": ["The highest energy at which Ba 5p holds most of the states is −12.63 eV, and the next band begins 7.20 eV above that.", "The remaining notes are on the crystal's structure and ground state.", "The magnetic order is undecided, since the lowest states are too close to rank with confidence.", "The gap depends on the order: in r²SCAN+U and on the same k-points, another state, with a net moment of 2.0 μB per formula unit, has a gap that is 0.07 eV narrower.", "The electrons with a U may settle in several states, and this is the lowest that a search found in this cell."]}, "run_times": {"this_property": ["r²SCAN+U single point with density of states, 2 runs (28 atoms, 72 k-points, 375-point k-mesh for the density of states, spin-polarised): 4.2 to 5.9 min each on 16 vCPUs (Intel Xeon).", "Of these, the runs added for the analysis of the shells (methods run: r²SCAN+U) used 68 vCPU-minutes.", "Of these, the runs added for the analysis of the band edges (methods run: r²SCAN+U) used 94 vCPU-minutes.", "A calculation may also rest on runs that weren't added for it."]}}